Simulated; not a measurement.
{"formula": "GdRhPt", "space_group": "Imma", "property": "relaxed structure and formation energy", "method": {"name": "r²SCAN", "program": "dft", "known_error": "On alloys and other crystals with few anions or none in our tests, it missed measured formation enthalpies by 0.05 eV per atom and volumes by 1.5% on average. Its competing phases and elements may have used any of our builds. Put on one zero, their energies agreed within 0.13 meV per atom in nine of ten, but about one magnetic run in fifty ended in another state."}, "notes": ["A learned potential took the relaxation's first steps, and DFT finished it. No distortion of lower symmetry was looked for, except any that an order of spins or orbitals brings, so the crystal may be unstable against one.", "The values with spin–orbit coupling rest on a further run, with no atom moved and the spins started along c. All the others leave it out.", "The hull is built from a list of measured and predicted phases of these elements, in the same method. Most of those were relaxed by a learned potential and then loosely by DFT, which in a few left the potential's cell as it was.", "In our tests the cohesive energies of 22 transition metals missed by 0.4 eV per atom on average, and a compound carries its elements' errors in proportion.", "The states at the Fermi level are averaged over about 0.1 eV.", "The formation energy is relative to ferromagnetic hcp Gd, fcc Rh and fcc Pt.", "Our list of phases has no other structure of this formula, so none was compared.", "r²SCAN can choose the wrong magnetic order in a metal."], "structure": {"cell": {"a": 5.371, "b": 5.368, "c": 7.607}, "sites": [["Gd", "4e", 0, 0.25, 0.6261], ["Rh", "4a", 0, 0, 0], ["Pt", "4c", 0.25, 0.25, 0.25]], "relaxed_in": "r²SCAN", "before_relaxation": {"source": "a guess, made by putting other elements into another crystal's structure, and relaxing or resizing it with learned potentials", "space_group": "Imma", "cell": {"a": 5.363, "b": 5.385, "c": 7.603}, "sites": [["Gd", "4e", 0, 0.25, 0.6273], ["Rh", "4a", 0, 0, 0], ["Pt", "4c", 0.25, 0.25, 0.25]]}}, "values": {"formation_energy_eV_per_atom": -0.957, "energy_above_hull_meV_per_atom": 1, "cohesive_energy_eV_per_atom": 6.0, "band_gap_eV": 0.0, "states_at_fermi_level_per_eV_per_atom": 0.76, "unenhanced_sommerfeld_coefficient_mJ_per_K2_per_mol_of_atoms": 1.8, "density_g_per_cm3": 13.79, "volume_Å3_per_atom": 18.27, "magnetic_order": "ferromagnetic", "kind_of_order_is_decided_in_this_method": true, "net_moment_μB_per_formula_unit": 7.2, "formation_energy_with_spin_orbit_eV_per_atom": -0.955, "band_gap_with_spin_orbit_eV": 0.0, "states_at_fermi_level_with_spin_orbit_per_eV_per_atom": 0.73, "dimensions_of_bonding": 3, "is_polar": false, "nearest_neighbours_Å": {"Rh–Rh": 2.68, "Pt–Pt": 2.69, "Gd–Rh": 3.15}, "neighbours": {"Gd": "6 Rh at 3.15 Å, 6 Pt (4 at 3.15 and 2 at 3.16 Å) and 4 Gd (2 at 3.28 and 2 at 3.30 Å)", "Rh": "2 Rh at 2.68 Å, 4 Pt at 2.69 Å and 6 Gd at 3.15 Å [icosahedron]", "Pt": "2 Pt at 2.69 Å, 4 Rh at 2.69 Å and 6 Gd (4 at 3.15 and 2 at 3.16 Å) [icosahedron]"}, "lowest_mixture_of_other_formulas": [{"formula": "Gd2Rh3Pt", "space_group": "R-3m", "share_of_atoms": 0.667, "formation_energy_eV_per_atom": -0.857, "structure_is_by_analogy": true}, {"formula": "GdPt2", "space_group": "Cmcm", "share_of_atoms": 0.333, "formation_energy_eV_per_atom": -1.161, "structure_is_from": "our own calculations"}], "energy_above_that_mixture_meV_per_atom": 1}, "notes_on_the_results": {"notes": ["The relaxed crystal is itself among the listed phases, one built by analogy with a form of CeRhPt."]}, "run_times": {"relaxation_and_ground_state": ["The learned potential PET-OMat, first guess at the structure, which DFT may not use (6 atoms): 9 s on 4 vCPUs (AMD EPYC).", "r²SCAN single point, 9 runs (spin-polarised): from 11 s (6 atoms, 72 k-points) to 45 s (12 atoms, 150 k-points, light settings) on 4 vCPUs (Intel Xeon), summing to 3.5 min.", "r²SCAN single point, 9 runs (spin-polarised): from 19 s (6 atoms, 10×10×10 k-mesh) to 54 s (12 atoms, 500 k-points) on 16 vCPUs (Intel Xeon), summing to 4.8 min.", "r²SCAN relaxation (6 atoms, 7×7×7 k-mesh, spin-polarised, 5 steps): 15 s on 16 vCPUs (Intel Xeon).", "r²SCAN single point with band energies (6 atoms, 10×10×10 k-mesh, bands at 280 k-points, spin-polarised): 30 s on 16 vCPUs (Intel Xeon).", "r²SCAN single point with density of states (6 atoms, 6×6×6 k-mesh, 12×12×12 k-mesh for the density of states, spin-polarised): 15 s on 16 vCPUs (Intel Xeon).", "r²SCAN+SOC single point with density of states (6 atoms, 6×6×6 k-mesh, 12×12×12 k-mesh for the density of states): 80 s on 16 vCPUs (Intel Xeon).", "Together these used 2.1 vCPU-hours."]}}